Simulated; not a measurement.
{"formula": "Pd5AuSn4", "space_group": "Immm", "property": "orbital make-up of the electronic states", "method": {"name": "r²SCAN, with Löwdin's projections of the states", "program": "our DFT code", "known_error": "In our tests on 61 crystals, our DFT code and VASP agreed within 0.05 eV on a centre and 1 point on a share nine times in ten, but another choice of orbitals often changes a share by 10 to 60% of itself, and typically moves a centre by 0.1 eV, or by 0.3 for an early metal's d and 0.7 for a metal's p."}, "notes": ["Our DFT code projects the states on free atoms' orbitals, made orthogonal by Löwdin's method, and our own script averages over energy, so counts and shares are approximate.", "A shell's centre is the mean energy of the middle 80% of its filled states, over all its element's atoms, and its marks are the means around their 10% and 90% points. Its count includes its share of the bonds, so a formally empty shell has one too.", "Energies are from the Fermi level, and states are counted down to −12 eV, or −17 for Sn 5s and Sn 5p. A shell may have gaps between its marks, so its centre is a mean and needn't be a level. Weight in a distant band can pull a mark far out, and the centre too.", "Densities of states are of both spins, and are converged to about 5%, except beside narrow peaks and in dips. Those at the Fermi level are averaged over about 0.1 eV, so beside a steep edge they take in its tail.", "The rest of the states lies in shells that aren't named, such as most elements' outer s, or in no orbital, as between the atoms. Most metals' empty p shells aren't projected on, so their neighbours' counts and shares take in part of that weight.", "These states are calculated without spin–orbit coupling, which would split Au 5d and Sn 5p."], "structure": {"cell": {"a": 3.613, "b": 8.492, "c": 12.525}, "sites": [["Pd", "2a", 0, 0, 0], ["Pd", "8l", 0, 0.216, 0.1638], ["Au", "2d", 0.5, 0, 0.5], ["Sn", "4h", 0, 0.2562, 0.5], ["Sn", "4j", 0.5, 0, 0.24]], "relaxed_in": "r²SCAN", "starting_structure": "a calculated one from the Alexandria database"}, "values": {"filled_shells": {"Pd 4d": {"electrons_per_atom": 9.4, "centre_eV": -3.23, "lower_mark_eV": -5.0, "upper_mark_eV": -1.7}, "Au 5d": {"electrons_per_atom": 9.7, "centre_eV": -4.74, "lower_mark_eV": -5.7, "upper_mark_eV": -3.3}, "Sn 5s": {"electrons_per_atom": 1.5, "centre_eV": -7.56, "lower_mark_eV": -9.6, "upper_mark_eV": -1.6}, "Sn 5p": {"electrons_per_atom": 2.5, "centre_eV": -3.57, "lower_mark_eV": -6.4, "upper_mark_eV": -0.7}}, "states_at_the_fermi_level_per_eV_per_atom": 0.37, "mean_states_per_eV_per_atom_in_ranges_from_the_fermi_level": {"−1.5 to 0 eV": 0.43, "−0.3 to 0 eV": 0.37, "0 to 0.3 eV": 0.34, "0 to 1.5 eV": 0.33}, "shares_at_the_fermi_level_percent": {"Sn 5p": 44, "Pd 4d": 29, "Sn 5s": 12, "Au 5d": 3, "the rest": 12}, "states_at_the_fermi_level_per_eV_per_atom_of_its_element": {"Pd 4d": 0.21, "Au 5d": 0.092, "Sn 5s": 0.11, "Sn 5p": 0.4}}, "ground_state": {"method": "r²SCAN", "program": "our DFT code", "energy_above_hull_meV_per_atom": 90, "magnetic_order": "none"}, "notes_on_the_results": {"notes": ["Within 1.5 eV of the Fermi level the density of states, per eV and atom and averaged over about 0.1 eV, is highest (0.66) at the lower end of that range. Within 1.5 eV of the Fermi level it is lowest (0.30) at +0.50 eV."]}, "run_times": {"this_property": ["Our DFT code, r²SCAN single point with density of states (10 atoms, 11×11×11 k-mesh, 20×20×20 k-mesh for the density of states): 75 s on 16 vCPUs (AMD EPYC)."]}}